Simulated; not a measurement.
{"formula": "C6H8GdNO9S", "space_group": "P-1", "property": "band gap and magnetic moments under pressure", "method": {"name": "r²SCAN+rVV10, from cells of slightly less and more volume with the shape and atoms relaxed, at 0 K", "program": "dft", "known_error": "In our tests of r²SCAN on nine mostly stiff crystals without moments, the gap's dE/d ln V was on average 1.0 eV from the measured one and its dE/dP 7 meV per GPa, though a soft crystal's error per GPa can be many times that, and those tests say nothing of a magnet's slopes."}, "notes": ["The remaining notes are on the crystal's structure and ground state.", "The gap in r²SCAN+rVV10 is typically 20 to 30% too narrow, by our tests.", "r²SCAN+rVV10 can choose the wrong magnetic order, or give one to a crystal that really has none."], "caution": "The crystal's structure or ground state is in some doubt; see the notes after the results.", "structure": {"cell": {"a": 6.824, "b": 8.711, "c": 9.697, "alpha": 92.72, "beta": 103.52, "gamma": 98.32}, "sites": [["N", "2i", 0.2054, 0.239, 0.0323], ["H", "2i", 0.0323, 0.6735, 0.4636], ["H", "2i", 0.1551, 0.3182, 0.2224], ["H", "2i", 0.1829, 0.4206, 0.5494], ["H", "2i", 0.2277, 0.7393, 0.8704], ["H", "2i", 0.3589, 0.2681, 0.0771], ["H", "2i", 0.3652, 0.8522, 0.1209], ["H", "2i", 0.3792, 0.6203, 0.3633], ["H", "2i", 0.4896, 0.4434, 0.732], ["Gd", "2i", 0.3, 0.1091, 0.5955], ["C", "2i", 0.0736, 0.8575, 0.1631], ["C", "2i", 0.0799, 0.2701, 0.1149], ["C", "2i", 0.1273, 0.7627, 0.9371], ["C", "2i", 0.1433, 0.1741, 0.8937], ["C", "2i", 0.1629, 0.924, 0.3108], ["C", "2i", 0.2019, 0.8262, 0.0775], ["O", "2i", 0.0512, 0.9805, 0.3821], ["O", "2i", 0.1133, 0.3193, 0.5667], ["O", "2i", 0.2639, 0.6096, 0.5131], ["O", "2i", 0.2803, 0.1509, 0.832], ["O", "2i", 0.3118, 0.8526, 0.657], ["O", "2i", 0.3501, 0.9279, 0.3672], ["O", "2i", 0.3976, 0.2433, 0.4049], ["O", "2i", 0.4373, 0.6312, 0.7638], ["O", "2i", 0.4649, 0.6515, 0.2983], ["S", "2i", 0.4053, 0.7139, 0.6332]], "relaxed_in": "r²SCAN+rVV10", "starting_structure": "a measured one from the Crystallography Open Database"}, "values": {"gap_slope_with_pressure_meV_per_GPa": null, "gap_slope_with_log_volume_eV": null, "least_direct_gap_slope_with_log_volume_eV": null, "log_moment_slope_with_log_volume": null, "hydrostatic_bulk_modulus_GPa": null}, "ground_state": {"method": "r²SCAN+rVV10", "program": "dft", "energy_above_hull_meV_per_atom": 99, "band_gap_eV": 3.22, "magnetic_order": "ferromagnetic", "kind_of_order_is_decided_in_this_method": false}, "notes_on_the_results": {"notes": ["Under pressure the structure rearranges, with atoms moving by up to 0.15 Å, so the numbers that follow may be far off, and don't count as results. With 2% less and more volume (steps of 0.02 in ln V), and the shape and atoms relaxed, in the same magnetic order, the pressure changes by +0.36 and −0.41 GPa, which is a bulk modulus of 19.3 GPa. Each 1% of volume changes a by 0.07%, b by 0.24% and c by 0.76%, and the angles too. The r²SCAN+rVV10 gap changes by +25 meV when squeezed and by −58 meV when stretched. Those make no single slope. The squeezed side alone gives a dE/d ln V of −1.25 eV and the stretched side −2.91, and neither counts as a result. The least direct gap changes by +30 meV when squeezed and by −46 meV when stretched. Those make no single slope. The squeezed side alone gives a dE/d ln V of −1.50 eV and the stretched side −2.31, and neither counts as a result. The integral of the spin density's size, which is 0.27 μB per atom, changes by 0.00% when squeezed and by 0.00% when stretched, so d ln m/d ln V is 0.00. The net moment doesn't change.", "The remaining notes are on the crystal's structure and ground state.", "The magnetic order is undecided, since the lowest states are too close to rank with confidence."]}, "run_times": {"this_property": ["r²SCAN+rVV10 relaxation in a fixed cell, 11 runs (52 atoms, 72 k-points, spin-polarised): from 65 s (1 step) to 4.3 min (9 steps) on 16 vCPUs (AMD EPYC), summing to 33 min.", "r²SCAN+rVV10 single point with band energies, 3 runs (52 atoms, 72 k-points, spin-polarised): from 87 s to 92 s (both of those: bands at 82 k-points) on 16 vCPUs (AMD EPYC), summing to 4.5 min.", "Together these used 9.9 vCPU-hours."]}}